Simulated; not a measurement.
{"formula": "MgCu5", "space_group": "C2/m", "property": "relaxed structure and formation energy", "method": {"name": "r²SCAN", "program": "dft", "known_error": "On alloys and other crystals with few anions or none in our tests, it missed measured formation enthalpies by 0.05 eV per atom and volumes by 1.5% on average. Its competing phases and elements may have used any of our builds. Put on one zero, their energies agreed within 0.13 meV per atom in nine of ten, but about one magnetic run in fifty ended in another state."}, "notes": ["A learned potential took the relaxation's first steps, and DFT finished it. No distortion of lower symmetry was looked for, except any that an order of spins or orbitals brings, so the crystal may be unstable against one.", "The hull is built from a list of measured and predicted phases of these elements, in the same method. Most of those were relaxed by a learned potential and then loosely by DFT, which in a few left the potential's cell as it was.", "In our tests the cohesive energies of 22 transition metals missed by 0.4 eV per atom on average, and a compound carries its elements' errors in proportion.", "The states at the Fermi level are averaged over about 0.1 eV.", "A label such as Cu1 counts that element's sites, in the structure's order.", "The formation energy is relative to hcp Mg and fcc Cu."], "caution": "Some of these results are doubtful; see the notes after them.", "values": {"formation_energy_eV_per_atom": -0.013, "energy_above_hull_meV_per_atom": 50, "cohesive_energy_eV_per_atom": 3.54, "band_gap_eV": 0.0, "states_at_fermi_level_per_eV_per_atom": 0.29, "unenhanced_sommerfeld_coefficient_mJ_per_K2_per_mol_of_atoms": 0.68, "density_g_per_cm3": 7.63, "volume_Å3_per_atom": 12.4, "magnetic_order": "none", "dimensions_of_bonding": 3, "is_polar": false, "nearest_neighbours_Å": {"Cu–Cu": 2.51, "Mg–Cu": 2.6}, "neighbours": {"Mg": "12 Cu at 2.60 to 2.64 Å [cuboctahedron]", "Cu1": "10 Cu (2 at 2.54, 4 at 2.56 and 4 at 2.62 Å) and 2 Mg at 2.60 Å [cuboctahedron]", "Cu2": "10 Cu at 2.51 to 2.68 Å and 2 Mg at 2.64 Å [cuboctahedron]", "Cu3": "9 Cu at 2.52 to 2.68 Å and 3 Mg (1 at 2.61 and 2 at 2.62 Å) [cuboctahedron]"}, "shortest_distances_of_other_pairs_Å": {"Mg–Mg": 3.68}, "lowest_mixture_of_other_formulas": [{"formula": "MgCu2", "space_group": "Fd-3m", "share_of_atoms": 0.5, "formation_energy_eV_per_atom": -0.126, "structure_is_from": "the Materials Project"}, {"formula": "Cu", "share_of_atoms": 0.5}], "energy_above_that_mixture_meV_per_atom": 50}, "structure": {"cell": {"a": 8.223, "b": 3.679, "c": 5.199, "beta": 108.82}, "sites": [["Mg", "2a", 0, 0, 0], ["Cu", "2c", 0, 0, 0.5], ["Cu", "4i", 0.3258, 0, 0.6573], ["Cu", "4i", 0.3356, 0, 0.178]], "relaxed_in": "r²SCAN", "before_relaxation": {"source": "a calculated one from the Alexandria database", "space_group": "C2/m", "cell": {"a": 8.321, "b": 3.668, "c": 5.339, "beta": 108.1}, "sites": [["Mg", "2a", 0, 0, 0], ["Cu", "2c", 0, 0, 0.5], ["Cu", "4i", 0.3275, 0, 0.6569], ["Cu", "4i", 0.3341, 0, 0.1781]]}}, "notes_on_the_results": {"notes": ["Another structure of this formula, one built by analogy with a form of MgAu₅, in space group P-62m, lies 1 meV per atom above the crystal, which counts as a tie, and has nearly the same volume.", "No lower state came from starting with parallel spins."]}, "run_times": {"relaxation_and_ground_state": ["The learned potential PET-MAD, first guess at the structure, which DFT may not use (6 atoms): 13 s on 4 vCPUs (AMD EPYC).", "r²SCAN single point, 5 runs (6 atoms): from 6 s (135 k-points, spin-polarised) to 18 s (1,280 k-points) on 4 vCPUs (AMD EPYC), summing to 55 s.", "r²SCAN relaxation, 2 runs (6 atoms): 10 s (480 k-points, 5 steps) and 20 s (1,280 k-points, 6 steps) on 16 vCPUs.", "r²SCAN single point with band energies (6 atoms, 576 k-points, bands at 860 k-points): 6 s on 16 vCPUs (AMD EPYC).", "Together these used 14 vCPU-minutes."]}}